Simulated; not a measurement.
{"formula": "CeSbTe", "space_group": "P4/nmm", "property": "magnetic ground state among collinear orders", "method": {"name": "r²SCAN+rVV10", "program": "dft", "known_error": "On compounds of Ce, Yb and the actinides in our tests, it told rightly whether a magnet has a net moment or is an antiferromagnet in 29 of 41, and gave moments to 30 of 43 that have no magnetic order."}, "notes": ["The moments are spins alone, and a site's is that within a sphere whose radius is about 0.4 of its atom's shortest bond.", "The values with spin–orbit coupling rest on a further run, with no atom moved and the spins started along c. All the others leave it out.", "r²SCAN leaves the 4f electron of trivalent Ce at the Fermi level, which can make an insulator a metal. A partly filled 4f shell has several states in r²SCAN, and a calculation can end in one that is up to 0.1 eV per atom above the lowest.", "r²SCAN+rVV10 can give a metal moments that are too large, or that the real one lacks, and can choose the wrong order.", "The moment on Ce is the spin alone, without the orbital moment, which opposes the spin and is usually larger."], "caution": "Some of these results are doubtful; see the notes after them.", "structure": {"origin_choice": 2, "cell": {"a": 4.364, "c": 9.408}, "sites": [["Ce", "2c", 0.25, 0.25, 0.2759], ["Sb", "2a", 0.75, 0.25, 0], ["Te", "2c", 0.25, 0.25, 0.6285]], "relaxed_in": "r²SCAN+rVV10", "starting_structure": "a calculated one from the Materials Project"}, "values": {"magnetic_order": "antiferromagnetic", "kind_of_order_is_decided_in_this_method": false, "net_moment_μB_per_formula_unit": 0.0, "site_moments_μB": {"Ce": [0.93, -0.93]}, "with_spin_orbit": {"sizes_of_spin_moments_μB": {"Ce": 0.9}}, "without_it_on_the_same_k_points": {"sizes_of_spin_moments_μB": {"Ce": 0.92}}, "list_of_orders": [{"order": "the ground state's order (spins opposed in all of the Ce–Ce pairs at 4.36 Å, half at 5.22 Å, half at 6.09 Å and none at 6.17 Å)", "energy_meV_per_magnetic_atom": -176}, {"order": "spins opposed in half of the Ce–Ce pairs at 4.36 Å, half at 5.22 Å, half at 6.09 Å and all at 6.17 Å", "energy_meV_per_magnetic_atom": -79}, {"order": "parallel spins", "energy_meV_per_magnetic_atom": 0}, {"order": "spins opposed in none of the Ce–Ce pairs at 4.36 Å, none at 5.22 Å, all at 6.09 Å and none at 6.17 Å", "energy_meV_per_magnetic_atom": 0.2}]}, "measured": ["The measured magnetic order is antiferromagnetic, k = (0, 0, 1/2), at 1.5 K, by neutron diffraction, on a powder (Schoop et al., arXiv:1707.03408, 2017).", "A real order can be non-collinear, or repeat over a longer distance than any of the few arrangements that are calculated."], "ground_state": {"method": "r²SCAN+rVV10", "program": "dft", "energy_above_hull_meV_per_atom": 0}, "notes_on_the_results": {"notes": ["By their coarse meshes of k-points, the list's energies can be several meV off.", "The magnetic order is undecided, since the states that were compared may fill their orbitals differently. The values are for the one that ends lowest. Spins are opposed in all of the Ce–Ce pairs at 4.36 Å and in half at 5.23 Å. The spins form alternating (110) layers, 3.1 Å apart. The pairs that Te bridges at over 140° are Ce–Te–Ce at 6.17 Å (148°), all parallel.", "This is the lowest state found from seven collinear starts. The list's distances and energies, per Ce, are from rougher runs with fewer k-points, on the structure relaxed from parallel spins. With the two compared states relaxed and with the full k-points, this state lies 162 meV per Ce below parallel spins. The list leaves out further states, from +5.1 up.", "In our runs on such 4f spins, the parallel order and the best opposed one mostly lie within a few meV, so a difference this large probably comes from another filling of the 4f orbitals. So the order is in doubt."]}}